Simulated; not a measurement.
{"formula": "Sr3CuMnO6", "space_group": "C2/c", "property": "relaxed structure and formation energy", "method": {"name": "r²SCAN+U (U = 1.7 eV on Mn)", "program": "dft", "known_error": "On oxides and halides with a U in our tests, it missed measured formation enthalpies by 0.03 eV per atom and volumes by 1% on average. Its competing phases and elements may have used any of our builds. Put on one zero, their energies agreed within 0.13 meV per atom in nine of ten, but about one magnetic run in fifty ended in another state."}, "notes": ["A learned potential took the relaxation's first steps, and DFT finished it. No distortion of lower symmetry was looked for, except any that an order of spins or orbitals brings, so the crystal may be unstable against one.", "The hull is built from a list of measured and predicted phases of these elements, in the same method. Most of those were relaxed by a learned potential and then loosely by DFT, which in a few left the potential's cell as it was.", "The energies of the metals with a U, and of O₂, F₂ and Cl₂, each have a shift that is fitted to measured formation enthalpies.", "A label such as Sr1 counts that element's sites, in the structure's order.", "The formation energy is relative to fcc Sr (ferromagnetic in r²SCAN, unlike the real metal; the moments lower that metal by about 8 meV per Sr atom), fcc Cu, Mn's fitted energy and O₂'s fitted energy.", "Our list of phases has no other structure of this formula, so none was compared.", "r²SCAN binds monovalent Cu in oxides too weakly against divalent Cu and the metal, by about 0.1 eV for each Cu atom in our test against measurement. So it makes Cu₂O unstable against CuO and Cu, though the real one is stable.", "r²SCAN+U can choose the wrong magnetic order, or give one to a crystal that really has none."], "caution": "Some of these results are doubtful; see the notes after them.", "structure": {"cell": {"a": 9.092, "b": 9.65, "c": 6.635, "beta": 93.45}, "sites": [["Sr", "4e", 0, 0.1018, 0.25], ["Sr", "8f", 0.1843, 0.4262, 0.38], ["Cu", "4e", 0, 0.7009, 0.25], ["Mn", "4c", 0.25, 0.25, 0], ["O", "8f", 0.0622, 0.3356, 0.0393], ["O", "8f", 0.1478, 0.0821, 0.9278], ["O", "8f", 0.2166, 0.3118, 0.7233]], "relaxed_in": "r²SCAN+U (U = 1.7 eV on Mn)", "before_relaxation": {"source": "a calculated one from the Open Quantum Materials Database", "space_group": "C2/c", "cell": {"a": 9.124, "b": 9.622, "c": 6.637, "beta": 93.16}, "sites": [["Sr", "4e", 0, 0.1017, 0.25], ["Sr", "8f", 0.1849, 0.4267, 0.3802], ["Cu", "4e", 0, 0.7036, 0.25], ["Mn", "4c", 0.25, 0.25, 0], ["O", "8f", 0.0612, 0.3377, 0.0402], ["O", "8f", 0.1457, 0.0812, 0.9273], ["O", "8f", 0.2167, 0.3125, 0.7207]]}}, "values": {"formation_energy_eV_per_atom": -2.464, "energy_above_hull_meV_per_atom": 16, "band_gap_eV": 1.57, "gap_is_direct": false, "least_direct_gap_eV": 1.69, "density_g_per_cm3": 5.46, "volume_Å3_per_atom": 13.21, "magnetic_order": "antiferromagnetic", "kind_of_order_is_decided_in_this_method": true, "net_moment_μB_per_formula_unit": 0.0, "dimensions_of_bonding": 3, "is_polar": false, "nearest_neighbours_Å": {"Mn–O": 1.91, "Cu–O": 1.99, "Sr–O": 2.45}, "neighbours": {"Sr1": "8 O at 2.48 to 2.73 Å", "Sr2": "8 O at 2.45 to 2.79 Å", "Cu": "6 O (2 at 1.99, 2 at 2.00 and 2 at 2.72 Å) [CuO₄ square, angles 81 to 97°]", "Mn": "6 O (2 at 1.91, 2 at 1.93 and 2 at 1.94 Å) [MnO₆ octahedron, angles 85 to 95°]", "O1 and O3": "1 Mn at 1.93 to 1.94 Å, 1 Cu at 1.99 to 2.00 Å (Mn–O–Cu 90°) and 4 Sr at 2.49 to 2.79 Å", "O2": "1 Mn at 1.91 Å, 4 Sr at 2.45 to 2.62 Å and 1 Cu at 2.72 Å"}, "shortest_distances_of_other_pairs_Å": {"Cu–Mn": 2.77, "Sr–Mn": 3.13, "Sr–Cu": 3.22, "Sr–Sr": 3.49}, "lowest_mixture_of_other_formulas": [{"formula": "Sr4CuMn2O9", "space_group": "P1", "share_of_atoms": 0.727, "formation_energy_eV_per_atom": -2.514, "structure_is_from": "the Materials Project"}, {"formula": "Sr2CuO3", "space_group": "Immm", "share_of_atoms": 0.273, "formation_energy_eV_per_atom": -2.391, "structure_is_from": "the Materials Project"}], "energy_above_that_mixture_meV_per_atom": 16}, "notes_on_the_results": {"notes": ["Through its 8 O, each Sr shares faces with 4 Sr and 2 Mn, edges with 4 Sr and 3 Cu, and corners with 4 Sr, 2 Cu and 2 Mn. Through its 6 O, Cu shares faces with 2 Mn, edges with 9 Sr, and corners with 6 Sr. Through its 6 O, Mn shares faces with 6 Sr and 2 Cu, and corners with 6 Sr.", "The relaxed crystal is itself among the listed phases, one from OQMD.", "Occupations of the d shells' natural orbitals, out of 1 for each spin, with U = 1.7 eV on Mn: Mn, majority 0.99 × 3, 0.51, 0.48 and minority 0.34, 0.32, 0.14 × 2, 0.11.", "The band gap is indirect, from a point near k = (0.4, 0.06, 0.43) to Γ. The least direct gap lies at a point near k = (0, 0.49, 0.5). Here k is in the reciprocal axes of the conventional cell.", "The crystal has moments on Cu, which has no U, and in our tests on such compounds the gap in r²SCAN+U was typically a third of HSE06's."]}, "run_times": {"relaxation_and_ground_state": ["The learned potential PET-OMat, first guess at the structure, which DFT may not use (22 atoms): 11 s on 4 vCPUs (AMD EPYC).", "r²SCAN+U single point, 4 runs (22 atoms, 36 k-points): from 16 s (light settings) to 27 s (spin-polarised) on 4 vCPUs (AMD EPYC), summing to 80 s.", "r²SCAN+U single point, 17 runs (spin-polarised): from 8 s (22 atoms, 48 k-points, light settings) to 50 s (44 atoms, 24 k-points, light settings) on 16 vCPUs, summing to 7.1 min.", "r²SCAN+U relaxation (22 atoms, 36 k-points, spin-polarised, 5 steps): 16 s on 16 vCPUs (AMD EPYC).", "r²SCAN+U single point with band energies, 2 runs (22 atoms, 128 k-points, spin-polarised): 77 s (bands at 83 k-points) and 1.7 min (bands at 139 k-points) on 16 vCPUs (AMD EPYC).", "Together these used 2.9 vCPU-hours."]}}